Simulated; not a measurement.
{"property": "binding energies and charge levels of a defect pair", "host": "zinc-blende GaAs", "formula": "GaAs", "space_group": "F-43m", "defect": "As on a site of Ga next to Zn on a site of Ga", "symbol": "As_Ga–Zn_Ga", "method": "The defects' values and the gaps are calculated by DFT, and not measured. The main ones are the hybrid HSE06's, with r²SCAN's beside them where those were obtained. The program is the DFT code, a plane-wave PAW code, at 420 eV, with one mean-value k-point in each supercell. In every functional the cell is held at r²SCAN's lattice, and the host's sites and the distances between them are r²SCAN's. At each charge r²SCAN relaxed many starts in the small cell (sites, bonds made or broken, spins and random moves), and the best of those in the main cell. HSE06 then relaxed the best few at the charges that might be stable, with further starts where a carrier might settle on one atom. In the main cell the lowest states' energies add r²SCAN's change from that k-point to a 2×2×2 mesh. Charged cells have Kumagai and Oba's correction (Phys. Rev. B 89, 195205), by our own code, with the static permittivity. Band edges are the perfect crystal's in the same functional, a hybrid's from a coarse mesh plus r²SCAN's change to a fine one, and they aren't shifted to the measured gap. As a check of the size, r²SCAN's lowest structures were relaxed again in the large cell. There is no spin–orbit coupling, dispersion term or vibrational energy. Each run's spin is collinear and fixed. Open shells with no net spin were tried only on dangling bonds in a covalent crystal, or where some moments had turned over by themselves. Holes on separate anions were mostly tried only with parallel spins, so their net spin is undecided.", "known_error": "Against 60 measured levels of pairs, most of them in Si and none a deep one in an oxide, this method's HSE06 missed by 0.09 eV on average and by at most 0.42, so close levels or spins may be in the wrong order, and 14 of the 60 came out metastable or at or beyond a band's edge. Against 18 measured binding energies HSE06 missed by 0.21 eV on average and by at most 0.74, nearly always binding too strongly. Other functionals' values weren't checked against measurements. Levels in wide-gap oxides and nitrides are probably less sure, since they move with the share of exact exchange. The large cell moved about 95% of r²SCAN's levels and bindings by 0.09 eV or less, though it tends to move a layered host's further. Searching 61 defects again, with three times the random moves, found a lower state in HSE06 for 5 of them, by 0.2 to 0.5 eV, and at 7 of 183 stable charges.", "definitions": "The two parts are nearest neighbours of their kinds of site, and an interstitial lies beside its partner or on an atom beside it. A binding energy is the separate parts' energy less the pair's, so it's positive where they attract. At a fixed charge the parts share it in the cheapest way that their counted states allow, which may leave a hole (h⁺) or an electron (e⁻) to the crystal. At a given Fermi level each has its own stable charge, and electrons come and go at that level. A neutral defect is the lowest of its neutral state and its charged ones with their carriers given to the crystal, at the band's edge or self-trapped. Each charge has the lowest sites, shape and spin that were found for it, so a level may join states on unlike sites. Levels are thermodynamic. Stable charges, structures and unlabelled values are HSE06's. A level at or just beyond an edge is of a localised state, and may lie inside the real gap, above all where HSE06's is too narrow. Another functional's values are for the same charges, from its own valence band, and may lie outside its own gap. They're left out where no such state was obtained in it, or its lowest isn't counted. A state isn't counted if a carrier has over 30% of its weight spread on the far half of the atoms, so shallow, hydrogen-like levels are missing, and such a donor or acceptor shows as charged across the gap. Nor is one in which the host breaks down at an extreme charge, by joining its anions with more holes than the parts bring or by further atoms leaving their sites, though most that have a milder charge's shape do count, as do most pairs with v_O at +2. Such states weren't searched in full. A state's energy is its cell's less the perfect cell's, with its electrons exchanged at the valence band's top and no reservoir for its atoms. Its nearest atoms are in Å from its middle. An atom's moment is the spin in its share of the cell, which can be a neighbour's dangling bond's. A small v is a vacancy.", "notes_with_values_in_HSE06_unless_they_name_another_method": [], "band_gap_eV": {"HSE06": 1.35, "r2SCAN": 0.96}, "binding_energies": {"at_fixed_charge": [{"reaction": "As_Ga(+2) + Zn_Ga(-1) → As_Ga–Zn_Ga(+1)", "binding_eV": {"HSE06": 0.58, "r2SCAN": 0.57, "r2SCAN_in_the_large_cell": 0.55}}, {"reaction": "As_Ga(+1) + Zn_Ga(-1) → As_Ga–Zn_Ga(0)", "binding_eV": {"HSE06": 0.31, "r2SCAN": 0.3, "r2SCAN_in_the_large_cell": 0.29}}, {"reaction": "As_Ga(0) + Zn_Ga(-1) → As_Ga–Zn_Ga(-1)", "binding_eV": {"HSE06": 0.05, "r2SCAN": 0.05, "r2SCAN_in_the_large_cell": 0.04}}], "by_fermi_level_in_HSE06": [{"fermi_level": "the valence band's top", "reaction": "As_Ga(+2) + Zn_Ga(-1) → As_Ga–Zn_Ga(+1)", "binding_eV": {"HSE06": 0.58}}, {"fermi_level": "mid-gap", "reaction": "As_Ga(+1) + Zn_Ga(-1) → As_Ga–Zn_Ga(+1) + e⁻", "binding_eV": {"HSE06": 0.4}}, {"fermi_level": "the conduction band's bottom", "reaction": "As_Ga(0) + Zn_Ga(-1) → As_Ga–Zn_Ga(-1)", "binding_eV": {"HSE06": 0.05}}], "between_neutral_defects_in_HSE06": {"binding_eV": {"HSE06": 1.17}, "with_their_carriers_in_the_crystal": ["Zn_Ga(-1)"]}, "further_apart_in_r2SCAN": {"charge": 1, "about": "Some pairings beyond nearest neighbours, on the nearest pair's kinds of site, each relaxed once at its spin, with no search. A negative energy means that it's bound more strongly.", "pairings": [{"sites_apart_Å": 5.67, "energy_above_the_nearest_pair_eV": {"r2SCAN": 0.16}}]}}, "stable_charges_in_HSE06": [1, 0, -1], "charge_transition_levels": [{"transition": "(+1/0)", "above_valence_band_eV": {"HSE06": 0.76, "r2SCAN": 0.47, "r2SCAN_in_the_large_cell": 0.48}, "below_conduction_band_in_HSE06_eV": 0.59}, {"transition": "(0/-1)", "above_valence_band_eV": {"HSE06": 1.11, "r2SCAN": 0.86, "r2SCAN_in_the_large_cell": 0.86}, "below_conduction_band_in_HSE06_eV": 0.23}], "parts_alone": {"As_Ga": {"stable_charges_in_HSE06": [2, 1, 0], "charge_transition_levels": [{"transition": "(+2/+1)", "above_valence_band_eV": {"HSE06": 0.49, "r2SCAN": 0.2, "r2SCAN_in_the_large_cell": 0.22}, "below_conduction_band_in_HSE06_eV": 0.86}, {"transition": "(+1/0)", "above_valence_band_eV": {"HSE06": 0.85, "r2SCAN": 0.6, "r2SCAN_in_the_large_cell": 0.61}, "below_conduction_band_in_HSE06_eV": 0.49}]}, "Zn_Ga": {"stable_charges_in_HSE06": [-1], "charge_transition_levels": []}}, "states": [{"method": "HSE06, with r²SCAN's change to the finer mesh in its energy", "charge": 1, "stable_for_fermi_levels_eV": [0.0, 0.76], "net_spin_μB": 0, "structure": "One As lies on a 4-fold site of Ga, with 4 As at 2.46 to 2.48 Å. One Zn lies on a 4-fold site of Ga, with 4 As at 2.42 to 2.49 Å. Those two atoms are 4.04 Å apart.", "energy_eV": {"HSE06": -607.522}, "of_which_Kumagai_Oba_correction_eV": 0.091, "nearest_atoms": ["As 1.43 0.04 1.43", "Zn -1.43 -0.04 -1.43", "As -2.84 -1.39 0.00", "As 0.00 -1.39 -2.84", "As -2.80 1.44 -2.80", "As -0.01 1.43 -0.01", "As 2.87 1.44 2.87", "As 0.01 -1.41 2.85", "As 2.85 -1.41 0.01"]}, {"method": "HSE06, with r²SCAN's change to the finer mesh in its energy", "charge": 0, "stable_for_fermi_levels_eV": [0.76, 1.11], "net_spin_μB": 1, "structure": "One As lies on a 4-fold site of Ga, with 4 As at 2.49 to 2.55 Å. One Zn lies on a 4-fold site of Ga, with 4 As at 2.43 to 2.47 Å. Those two atoms are 4.04 Å apart. Its largest moments, in μB, are 0.18 on As, 0.18 on As, 0.17 on As and 0.10 on As.", "energy_eV": {"HSE06": -606.762}, "of_which_Kumagai_Oba_correction_eV": 0, "nearest_atoms": ["As 1.43 0.03 1.43", "Zn -1.43 -0.03 -1.43", "As -2.85 -1.39 -0.01", "As -0.01 -1.39 -2.85", "As -2.81 1.43 -2.81", "As -0.02 1.44 -0.02", "As 2.89 1.52 2.89", "As 2.87 -1.44 -0.08", "As -0.08 -1.44 2.87"]}, {"method": "HSE06, with r²SCAN's change to the finer mesh in its energy", "charge": -1, "stable_for_fermi_levels_eV": [1.11, 1.35], "net_spin_μB": 0, "structure": "One As lies on a 4-fold site of Ga, with 4 As at 2.52 to 2.61 Å. One Zn lies on a 4-fold site of Ga, with 4 As at 2.44 to 2.46 Å. Those two atoms are 4.06 Å apart.", "energy_eV": {"HSE06": -605.648}, "of_which_Kumagai_Oba_correction_eV": 0.077, "nearest_atoms": ["As 1.44 0.01 1.44", "Zn -1.44 -0.01 -1.44", "As -2.87 -1.39 -0.03", "As -0.03 -1.39 -2.87", "As -2.84 1.43 -2.84", "As -0.03 1.44 -0.03", "As 2.88 1.60 2.88", "As 2.87 -1.45 -0.18", "As -0.18 -1.45 2.87"], "next_state_found": {"method": "HSE06, with r²SCAN's change to the finer mesh in its energy", "higher_by_eV": {"HSE06": 0.19}, "net_spin_μB": 0, "structure": "One As lies between the sites, with 3 As at 2.43 to 2.46 Å and 3 Ga at 3.07 to 3.09 Å. One Zn lies on a 4-fold site of Ga, with 4 As at 2.42 to 2.48 Å. A 4-fold site of Ga is empty, 1.36 Å from the As and 4.03 Å from the Zn. Those two atoms are 4.27 Å apart."}}], "search": {"charges_tried": [-3, -2, -1, 0, 1, 2, 3], "r2SCAN_relaxations_in_the_small_cell": 338, "r2SCAN_relaxations_in_the_main_cell": 20, "HSE06_relaxations": 4}, "host_crystal": {"lattice": "relaxed in r²SCAN", "primitive_cell_Å": ["2.8335 -2.8335 0.0000", "-2.8335 0.0000 -2.8333", "2.8335 2.8335 0.0000"], "atoms_Å": ["Ga 0.0000 0.0000 0.0000", "As 1.4167 -1.4167 -1.4167"], "static_permittivity_in_r2SCAN_xx_yy_zz": [13.6, 13.6, 13.6], "supercells": {"small": {"atoms": 64, "nearest_image_Å": 11.3}, "main": {"atoms": 216, "nearest_image_Å": 17.0, "matrix": [[3, 6, 3], [3, 0, 3], [3, 0, -3]], "k_point": [0.23, -0.23, -0.25]}, "large": {"atoms": 440, "nearest_image_Å": 23.7}}}, "run_times": ["search of many r²SCAN relaxations, four at a time, in the small cell, 11 runs (64 atoms): 637 to 1,926 s each on 16 vCPUs (AMD EPYC).", "r²SCAN relaxation, in the main cell: 72 s on 32 vCPUs (AMD EPYC).", "r²SCAN relaxation, in the main cell, 21 runs: 7 to 14 s each on one H100.", "HSE06 band edges, in the primitive cell (2 atoms): 15 s on 32 vCPUs (AMD EPYC).", "r²SCAN band edges, in the primitive cell, 2 runs (2 atoms): 6 to 25 s each on 32 vCPUs (AMD EPYC).", "HSE06 relaxation, in the main cell, 5 runs: 16 to 45 s each on one H100.", "r²SCAN single point, in the main cell on 2×2×2 k-points: 273 s on 32 vCPUs (AMD EPYC).", "r²SCAN single point, in the main cell on 2×2×2 k-points, 12 runs: 11 to 22 s each on one H100.", "r²SCAN single point, in the main cell, 4 runs: 5 to 8 s each on one H100.", "r²SCAN relaxation, in the large cell, 4 runs: 14 to 34 s each on one H100."]}